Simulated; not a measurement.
{"formula": "Sc3RhZn", "space_group": "Cmcm", "property": "plasma frequency and Fermi velocity", "method": {"name": "r²SCAN", "program": "The DFT code and BoltzTraP2 26.3.1", "known_error": "In our tests on 28 metals, its plasma frequencies missed the measured ones by 13% in the median and were mostly too high, most of all in the magnets Fe and FeSn, at 1.7 and 2.6 times the measured."}, "notes": ["BoltzTraP2 interpolated the bands from 3147 irreducible k-points. The sums over the Fermi surface are at 300 K, without spin–orbit coupling. The plasma frequency is Drude's, unscreened. All electrons are taken to have one mean free path λ, which isn't calculated. Correlations that make electrons heavier are left out.", "These are the figures of the magnetic order that is given, and can change much with that order.", "The remaining notes are on the crystal's structure and ground state.", "r²SCAN can give a metal moments that are too large, or that the real one lacks, and can choose the wrong order."], "structure": {"cell": {"a": 4.613, "b": 17.655, "c": 4.67}, "sites": [["Sc", "4c", 0, 0.0681, 0.25], ["Sc", "4c", 0, 0.25, 0.25], ["Sc", "4c", 0, 0.4333, 0.25], ["Rh", "4c", 0, 0.658, 0.25], ["Zn", "4c", 0, 0.842, 0.25]], "relaxed_in": "r²SCAN", "starting_structure": "a calculated one from the Alexandria database"}, "values": {"plasma_frequency_eV": 2.33, "rms_fermi_velocity_1e5_m_per_s": 2.37, "resistivity_times_mean_free_path_1e-16_ohm_m2": 23.6, "lowest_plasma_frequency_eV": 2.06, "highest_plasma_frequency_eV": 2.76, "resistivity_times_mean_free_path_along_best_axis_1e-16_ohm_m2": 17.7, "resistivity_times_mean_free_path_along_worst_axis_1e-16_ohm_m2": 30.4}, "ground_state": {"method": "r²SCAN", "program": "dft", "energy_above_hull_meV_per_atom": 63, "magnetic_order": "antiferromagnetic"}, "notes_on_the_results": {"notes": ["The plasma frequency is 2.76 eV along c, 2.10 along a and 2.06 along b, with a root mean square of 2.33. On their own k-mesh, these sums have 0.71 states per eV and atom at the Fermi level.", "The resistivity times λ is 17.7 × 10⁻¹⁶ Ω m² along c, 26.7 along b and 30.4 along a, with a harmonic mean of 23.6."]}, "run_times": {"this_property": ["r²SCAN single point with band energies, 17 runs (20 atoms, 288 k-points, spin-polarised): from 78 s (bands at 63 k-points) to 2.6 min (bands at 450 k-points) on 16 vCPUs (AMD EPYC), summing to 37 min.", "BoltzTraP2, band interpolation and Boltzmann transport, 5 runs (20 atoms, 24 bands): from 5 s (63 irreducible k-points) to 77 s (3,147 irreducible k-points) on 4 vCPUs (AMD EPYC), summing to 1.8 min.", "Together these used 10 vCPU-hours."]}}